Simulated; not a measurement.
{"material": "P4/nmm LaOF(001) on Fm-3m TaC(100)", "what": "A dielectric film's permittivity, and the inverse capacitance of its ideal interface, calculated in r²SCAN+rVV10", "check_against_measurements": "The interface capacitance from this method failed its check against measurements, so it is only an ideal, abrupt interface's and shouldn't be taken for a real device's. On six measured capacitors it did worse than guessing, being about 60 m²/F too low for two of amorphous Al₂O₃, for which sapphire stood in, and from 7 too low to 9 too high for the others. The permittivities were far better than guessing, but also missed the bars that were set beforehand: the static one through a few crystals with soft modes, and the electronic one narrowly.", "cell": {"method": "Both lattices are from r²SCAN+rVV10 in VASP, and the electrode is strained to fit the film. This is the pair's smallest fit, whose faces needn't be those that would grow. The learned potential PET-MAD, with D3's dispersion, relaxed 32 placings and chose the endings and how the two lie. r²SCAN+rVV10 in our DFT code then relaxed the stack to 0.01 eV/Å, within any symmetry that it nearly had, and with the electrode's last 3 Å held where that potential left it. The DFT runs have no spin. It wasn't searched for unstable modes, and nothing tests whether the two would react.", "film": {"bulk_lattice_lengths_A": [4.059, 4.059, 5.797], "atoms": 120, "thickness_between_outer_atoms_A": 22.5, "plane_at_the_interface_before_relaxing": "5 F"}, "electrode": {"bulk_lattice_lengths_A": [4.455, 4.455, 4.455], "atoms": 80, "thickness_between_outer_atoms_A": 9.0, "plane_at_the_interface_before_relaxing": "8 Ta and 8 C", "strain_in_the_plane": "+1.8% and +1.8%"}, "shortest_distance_across": "2.12 Å, from the electrode's Ta to the film's F"}, "definitions": "The permittivity is along the film's normal. For a film of thickness t, 1/C per area is t/(ε ε₀) plus this one interface's inverse capacitance, and a capacitor's other interface adds its own. t counts from where the film would begin if all its atoms had the density of its middle, and each Å by which that plane is moved into the film adds 11.29/ε m²/F. A negative value only means that the film acts thinner than t. The added oxide thickness is the same quantity in Å of SiO₂. The electrode's imperfect screening is included. A small part of that, the Fermi level's rise within its bands, was worked out from its levels outside the program. Here t counts from 1.49 Å above the electrode's highest atom. Our DFT code's own output counts t from the input's dielectric_boundary, midway between the two sides, and lacks that small part, so it prints another value.", "with_relaxed_ions": {"method": "r²SCAN+rVV10, on 3×3 k-points with 0.15 eV of Gaussian smearing. A charged sheet over the film draws in 3×10¹² electrons per cm², and the values come from a straight line through the potential's change in the film. The ions relax in its field, at 0 K, with the film free along its normal and in shear but clamped in its plane. Constant forces cancel those that the first relaxation left.", "program": "Our DFT code (PAW, 500 eV)", "known_error": "The permittivity was a median of 4% from measurements at room temperature, on 39 crystals, but four of the five measured above 30 came out 18 to 110% too high. The inverse capacitance failed its check, and in trials on about 40 stacks a thicker film, a tighter relaxation or an electrode's finer k-mesh moved it by up to 0.8 m²/F, but for one that then fell into another structure.", "warnings": ["Some of these results are doubtful; see the notes after them."], "errors_from_the_lines_bend_and_any_leak_alone": {"permittivity": 0.5, "inverse_capacitance_m2_per_F": 0.6}, "static_permittivity": 10.7, "inverse_interface_capacitance_m2_per_F": 0.7, "added_oxide_thickness_A": 0.3, "notes_on_the_results": {"warnings": ["The gate stack's results may be inaccurate because the permittivity varies by 5.0% near the middle of the film. Use a thicker film of one material."]}}, "with_frozen_ions": {"method": "r²SCAN+rVV10, on 3×3 k-points with 0.15 eV of Gaussian smearing. A charged sheet over the film draws in 3×10¹² electrons per cm², and the values come from a straight line through the potential's change in the film. The ions are frozen.", "program": "Our DFT code (PAW, 500 eV)", "known_error": "The permittivity was 5% too high on average, against 36 measured crystals. This inverse capacitance wasn't compared with measurements. A k-mesh twice as fine moved it by up to 0.3 m²/F on ten electrodes. VASP repeated it within 0.5 on five of the six stacks that had a value in both codes.", "warnings": ["Some of these results are doubtful; see the notes after them."], "errors_from_the_lines_bend_and_any_leak_alone": {"permittivity": 0.06, "inverse_capacitance_m2_per_F": 0.8}, "electronic_permittivity": 3.15, "inverse_interface_capacitance_m2_per_F": 0.3, "added_oxide_thickness_A": 0.1, "notes_on_the_results": {"warnings": ["The gate stack's results may be inaccurate because the permittivity varies by 1.8% near the middle of the film. Use a thicker film of one material."]}}, "bulk_crystal": {"method": "The dielectric response of the film's bulk crystal in r²SCAN+rVV10, along the film's normal, at 0 K and in a fixed cell", "program": "our DFT code", "known_error": "Against measurements, the electronic value was 5% too high on average (41 crystals). The static one was a median of 5% off (43), but up to 60% too high where a mode is soft, and over three times too high in rutile.", "pressure_at_this_lattice_GPa": 0.3, "static_permittivity": 10.7, "electronic_permittivity": 3.15}, "structure": {"about": "As relaxed above. The first 120 atoms are the film's.", "cell_in_the_plane_A": [[4.059, 8.117], [-8.117, 4.059]], "symbols": "F La O O La F F La O O La F F La O O La F F La O O La F F La O O La F F La O O La F F La O O La F F La O O La F F La O O La F F La O O La F F La O O La F F La O O La F F La O O La F F La O O La F F La O O La F F La O O La F F La O O La F F La O O La F F La O O La F F La O O La F Ta C Ta C Ta C Ta C Ta C Ta C Ta C Ta C Ta C Ta C Ta C Ta C Ta C Ta C Ta C Ta C Ta C Ta C Ta C Ta C Ta C Ta C Ta C Ta C Ta C Ta C Ta C Ta C Ta C Ta C Ta C Ta C Ta C Ta C Ta C Ta C Ta C Ta C Ta C Ta C", "positions_A": "-4.02 4.08 39.45; -4.07 6.11 38.11; -4.08 4.08 36.70; -2.05 6.11 36.98; -2.05 4.08 35.57; -4.08 4.08 33.86; -2.05 6.11 33.98; -4.08 6.11 32.28; -4.09 4.08 31.00; -2.06 6.11 31.04; -2.06 4.08 29.76; -4.09 4.08 28.10; -2.06 6.11 28.12; -4.09 6.12 26.47; -4.09 4.09 25.20; -2.06 6.11 25.21; -2.06 4.08 23.95; -4.08 4.07 22.27; -2.06 6.13 22.31; -4.07 6.13 20.69; -4.06 4.10 19.34; -2.07 6.14 19.34; -1.98 4.11 18.15; 0.02 5.01 17.00; -4.02 8.13 39.45; -4.07 10.16 38.11; -4.08 8.13 36.70; -2.05 10.16 36.98; -2.05 8.14 35.57; -4.08 8.14 33.87; -2.05 10.17 33.99; -4.08 10.17 32.28; -4.09 8.14 31.00; -2.06 10.17 31.04; -2.06 8.14 29.76; -4.09 8.14 28.11; -2.06 10.17 28.13; -4.10 10.17 26.47; -4.09 8.15 25.22; -2.06 10.17 25.23; -2.07 8.16 23.96; -4.10 8.14 22.34; -2.06 10.18 22.35; -4.11 10.19 20.72; -4.10 8.19 19.50; -2.09 10.20 19.52; -2.23 8.24 18.15; -1.97 10.41 16.90; -8.08 4.08 39.45; -0.01 2.05 38.11; -0.02 0.02 36.70; -6.11 6.11 36.98; -6.11 4.08 35.57; -0.02 0.02 33.87; -6.11 6.11 33.99; -0.03 2.05 32.28; -0.03 0.02 31.00; -6.11 6.11 31.04; -6.12 4.08 29.76; -0.03 0.02 28.11; -6.12 6.11 28.13; -0.04 2.05 26.47; -0.04 0.02 25.20; -6.12 6.11 25.23; -6.12 4.09 23.96; -0.05 0.04 22.32; -6.13 6.11 22.36; -0.07 2.05 20.68; 4.00 8.14 19.38; -6.10 6.14 19.57; -6.11 4.20 18.22; -4.14 6.82 17.11; 0.04 4.08 39.45; -0.01 6.11 38.11; -0.02 4.08 36.70; 2.01 6.11 36.98; 2.01 4.08 35.57; -0.02 4.08 33.87; 2.01 6.11 33.99; -0.03 6.11 32.28; -0.03 4.08 31.00; 2.00 6.11 31.04; 2.00 4.08 29.76; -0.03 4.08 28.11; 1.99 6.11 28.13; -0.04 6.11 26.47; -0.04 4.08 25.22; 1.99 6.12 25.22; 1.99 4.08 23.96; -0.05 4.09 22.32; 1.96 6.12 22.34; -0.07 6.14 20.64; -0.08 4.05 19.49; 1.94 6.12 19.47; -6.13 8.08 18.15; -4.95 9.96 17.05; 0.04 8.13 39.45; -0.01 10.16 38.11; -0.02 8.13 36.70; -2.05 2.05 36.98; 2.01 8.14 35.57; -0.02 8.14 33.86; -2.05 2.05 33.98; -0.03 10.17 32.28; -0.03 8.14 31.00; -2.06 2.05 31.04; 2.00 8.14 29.76; -0.03 8.14 28.10; -2.06 2.05 28.12; -0.03 10.17 26.47; -0.04 8.14 25.20; -2.07 2.06 25.21; 1.99 8.14 23.96; -0.04 8.16 22.24; -2.08 2.05 22.27; -0.03 10.16 20.58; -0.07 8.15 19.22; -2.06 2.02 19.25; 2.01 8.00 18.14; 0.83 1.97 17.07; -5.11 9.89 6.21; -3.08 8.87 6.00; -3.08 8.87 8.33; -4.10 6.84 8.26; -5.11 9.88 10.50; -3.08 8.85 10.51; -3.10 8.95 12.72; -5.10 9.88 12.71; -5.08 9.90 14.88; -3.06 8.81 14.94; -7.14 5.83 6.21; -5.11 4.81 6.00; -5.11 4.81 8.33; -2.07 10.90 8.26; -7.13 5.83 10.50; -5.10 4.82 10.52; -5.20 4.77 12.75; -7.14 5.83 12.72; -7.17 5.83 14.89; -5.10 4.79 15.04; -4.09 6.85 6.21; -2.06 5.83 6.00; -2.07 5.83 8.33; -3.08 3.80 8.26; -4.09 6.83 10.47; -2.08 5.83 10.51; -2.00 5.78 12.73; -4.09 6.83 12.74; -4.07 6.80 14.89; -2.07 5.83 15.01; -1.05 7.86 6.21; 0.98 6.84 6.00; 0.98 6.84 8.33; -0.04 4.81 8.26; -1.05 7.85 10.48; 0.98 6.85 10.52; 1.00 6.71 12.72; -1.05 7.85 12.71; -1.03 7.84 14.75; 1.00 6.89 14.98; -2.06 10.90 6.21; -0.03 9.89 6.00; -0.04 9.88 8.33; -1.05 7.86 8.26; -2.07 10.91 10.50; -0.03 9.88 10.50; -0.13 9.94 12.68; -2.07 10.89 12.67; -2.04 10.86 14.83; -0.01 9.86 14.94; -3.08 3.80 6.21; -1.05 2.78 6.00; -1.05 2.78 8.33; 1.99 8.87 8.26; -3.08 3.80 10.48; -1.06 2.77 10.52; -0.95 2.86 12.72; -3.08 3.80 12.72; -3.09 3.77 14.78; -1.09 2.78 14.99; -0.03 4.82 6.21; -6.12 7.86 6.00; -6.12 7.86 8.33; -7.14 5.83 8.26; -0.04 4.82 10.51; -6.11 7.85 10.52; -6.18 7.89 12.76; -0.03 4.81 12.69; -0.04 4.85 14.86; -6.10 7.86 15.00; 2.00 8.87 6.21; -4.09 11.92 6.00; -4.10 11.91 8.33; -5.11 9.89 8.26; 1.99 8.87 10.43; -4.11 11.92 10.52; -3.99 11.87 12.74; 2.00 8.87 12.72; 1.97 8.89 14.75; -4.12 11.94 15.00"}, "notes_on_the_results": {"warnings": ["At the interface, 1 F of the film's atoms lost at least half of their bonds within it."]}, "run_times": ["structure search with the learned potential PET-MAD and D3 (200 atoms): 283 s on 16 vCPUs (AMD EPYC).", "r²SCAN+rVV10 relaxation of the stack in our DFT code (200 atoms): 769 s on 32 vCPUs (AMD EPYC).", "r²SCAN+rVV10 gating of the stack with frozen ions in our DFT code (200 atoms): 1,079 s on 32 vCPUs (AMD EPYC).", "r²SCAN+rVV10 gating of the stack with relaxed ions in our DFT code (200 atoms): 5,782 s on 60 vCPUs (Intel Xeon).", "r²SCAN+rVV10 dielectric response of the bulk crystal in our DFT code (6 atoms): 29 s on 16 vCPUs (AMD EPYC)."]}